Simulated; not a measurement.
{"formula": "Na4Cd3(CO3)4(OH)2", "space_group": "P2_1/c", "property": "spin–orbit splittings at the band edges", "method": {"name": "r²SCAN with spin–orbit coupling", "program": "dft", "known_error": "In our tests on 11 semiconductors with no atom heavier than tellurium, r²SCAN's split-off energies were typically 5% under the measured ones (in Carrier and Wei, arXiv:cond-mat/0403409), while its gaps are usually too narrow, and its spin splittings have had only one test against measurement (Sakano et al., arXiv:1205.3005)."}, "notes": ["The bands, and so the gap, were made self-consistent with spin–orbit coupling, with no atom moved.", "The crystal has an inversion, which with time reversal keeps every level twofold, so no band's spins are split.", "Coordinates of k are in the reciprocal axes of the conventional cell.", "The remaining notes are on the crystal's structure and ground state.", "The gap in r²SCAN+rVV10 is typically 20 to 30% too narrow, by our tests."], "structure": {"cell": {"a": 9.293, "b": 3.39, "c": 19.041, "beta": 99.18}, "sites": [["Na", "4e", 0.3544, 0.2479, 0.9503], ["Na", "4e", 0.4606, 0.0519, 0.1729], ["Cd", "2a", 0, 0, 0], ["Cd", "4e", 0.0837, 0.0551, 0.6806], ["H", "4e", 0.1187, 0.5278, 0.38], ["C", "4e", 0.2689, 0.5815, 0.8045], ["C", "4e", 0.2881, 0.6102, 0.0672], ["O", "4e", 0.0199, 0.0482, 0.8871], ["O", "4e", 0.1365, 0.5597, 0.7662], ["O", "4e", 0.1776, 0.5054, 0.0197], ["O", "4e", 0.2838, 0.7501, 0.8655], ["O", "4e", 0.2884, 0.5478, 0.1338], ["O", "4e", 0.3755, 0.0627, 0.2797], ["O", "4e", 0.3977, 0.7255, 0.5464]], "relaxed_in": "r²SCAN+rVV10", "starting_structure": "a calculated one from the Materials Project"}, "values": {"r²SCAN_gap_without_the_coupling_eV": 3.56, "r²SCAN_gap_with_the_coupling_eV": 3.56, "valence_top_at": "zone-boundary point k = (0.5, 0, 0)", "conduction_bottom_at": "Γ", "valence_spin_splitting_meV": 0, "valence_spin_splitting_coefficient_α_eV_Å": 0, "conduction_spin_splitting_meV": 0, "conduction_spin_splitting_coefficient_α_eV_Å": 0}, "ground_state": {"method": "r²SCAN+rVV10", "program": "dft", "energy_above_hull_meV_per_atom": 0, "magnetic_order": "none"}, "notes_on_the_results": {"notes": ["Without the coupling, neither edge is a threefold level that lies clear of the other bands, so no split-off energy is given."]}, "run_times": {"this_property": ["r²SCAN single point, 2 runs (54 atoms): 11 s (21 k-points) and 19 s (72 k-points) on 16 vCPUs (AMD EPYC).", "r²SCAN single point with band energies, 2 runs (54 atoms, 21 k-points): 17 s (bands at 27 k-points) and 30 s (bands at 70 k-points) on 16 vCPUs (AMD EPYC).", "r²SCAN+SOC single point with band energies (54 atoms, 21 k-points, with a search for the band edges over many further k-points): 36 s on 16 vCPUs (AMD EPYC).", "Together these used 30 vCPU-minutes."]}}